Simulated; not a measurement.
{"formula": "Pd2Se", "space_group": "C2/c", "property": "band gap", "method": {"name": "HSE06, without phonons or spin–orbit coupling", "program": "dft", "known_error": "In our tests HSE06 closed several narrow gaps, of up to 0.3 eV, and an optical one of 0.75 eV. A zero can also be false where the real crystal has a lower symmetry."}, "notes": ["The calculation keeps the crystal's symmetry, so it could miss a gap that needs orbitals or charges to order, or atoms to pair."], "structure": {"cell": {"a": 5.865, "b": 9.581, "c": 3.728, "beta": 108.93}, "sites": [["Pd", "8f", 0.1852, 0.11, 0.0913], ["Se", "4e", 0, 0.3345, 0.25]], "relaxed_in": "r²SCAN", "starting_structure": "a calculated one from the Alexandria database"}, "values": {"band_gap_eV": 0.0}, "measured": ["Measured on Pd2Se (phase not stated): band gap 0 eV (a metal, no gap)."], "ground_state": {"method": "r²SCAN", "program": "dft", "energy_above_hull_meV_per_atom": 103, "band_gap_eV": 0.0, "magnetic_order": "none"}, "run_times": {"this_property": ["HSE06 single point with band energies (6 atoms, 175 k-points, bands at 12 k-points): 1.8 min on 16 vCPUs (AMD EPYC).", "HSE06 single point (6 atoms, 175 k-points): 39 s on 16 vCPUs (AMD EPYC).", "Together these used 38 vCPU-minutes."]}}